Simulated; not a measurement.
{"formula": "Gd2NF3", "space_group": "C2/m", "property": "relaxed structure and formation energy", "method": {"name": "r²SCAN", "program": "dft", "known_error": "On oxides and halides in our tests, it missed measured formation enthalpies by 0.07 eV per atom and volumes by 1% on average. Its competing phases and elements may have used any of our builds. Put on one zero, their energies agreed within 0.13 meV per atom in nine of ten, but about one magnetic run in fifty ended in another state."}, "notes": ["A learned potential took the relaxation's first steps, and DFT finished it. No distortion of lower symmetry was looked for, except any that an order of spins or orbitals brings, so the crystal may be unstable against one.", "The hull is built from a list of measured and predicted phases of these elements, in the same method. Most of those were relaxed by a learned potential and then loosely by DFT, which in a few left the potential's cell as it was.", "A label such as Gd1 counts that element's sites, in the structure's order.", "The formation energy is relative to ferromagnetic hcp Gd, N₂ molecules and F₂ molecules.", "Our list of phases has no other structure of this formula, so none was compared.", "Its gap is called direct or indirect in the zone of the magnetic cell, which is twice as large as the crystal's primitive cell and folds its bands.", "The gap of a halide in r²SCAN is typically 25 to 35% too narrow, by our tests.", "r²SCAN can choose the wrong magnetic order, or give one to a crystal that really has none."], "caution": "Some of these results are doubtful; see the notes after them.", "values": {"formation_energy_eV_per_atom": -3.544, "energy_above_hull_meV_per_atom": 0, "cohesive_energy_eV_per_atom": 6.12, "band_gap_eV": 3.06, "gap_is_direct": false, "least_direct_gap_eV": 3.16, "density_g_per_cm3": 7.39, "volume_Å3_per_atom": 14.43, "magnetic_order": "antiferromagnetic", "kind_of_order_is_decided_in_this_method": false, "net_moment_μB_per_formula_unit": 0.0, "dimensions_of_bonding": 3, "is_polar": false, "nearest_neighbours_Å": {"Gd–N": 2.26, "Gd–F": 2.32}, "neighbours": {"Gd1": "2 N at 2.26 and 2.27 Å and 6 F at 2.35 to 2.72 Å [GdN₂F₆ cube]", "Gd2": "2 N at 2.28 Å and 6 F at 2.32 to 2.65 Å [GdN₂F₆ cube]", "N": "4 Gd (1 at 2.26, 1 at 2.27 and 2 at 2.28 Å)", "F1": "4 Gd (1 at 2.32, 1 at 2.52 and 2 at 2.65 Å)", "F2": "4 Gd (2 at 2.35, 1 at 2.48 and 1 at 2.72 Å)", "F3": "4 Gd (1 at 2.38, 2 at 2.44 and 1 at 2.52 Å)"}, "shortest_distances_of_other_pairs_Å": {"Gd–Gd": 3.44}, "lowest_mixture_of_other_formulas": [{"formula": "GdF3", "space_group": "Pnma", "share_of_atoms": 0.667, "formation_energy_eV_per_atom": -4.412, "structure_is_by_analogy": true}, {"formula": "GdN", "space_group": "Fm-3m", "share_of_atoms": 0.333, "formation_energy_eV_per_atom": -1.779, "structure_is_from": "the Materials Project"}], "energy_above_that_mixture_meV_per_atom": -10}, "structure": {"cell": {"a": 13.289, "b": 3.89, "c": 6.801, "beta": 99.84}, "sites": [["Gd", "4i", 0.1059, 0, 0.3859], ["Gd", "4i", 0.3775, 0, 0.1476], ["N", "4i", 0.0659, 0, 0.6977], ["F", "4i", 0.2004, 0, 0.0954], ["F", "4i", 0.3137, 0, 0.4699], ["F", "4i", 0.4312, 0, 0.8307]], "relaxed_in": "r²SCAN", "before_relaxation": {"source": "a guess, made by putting other elements into another crystal's structure, and relaxing or resizing it with learned potentials", "space_group": "C2/m", "cell": {"a": 13.285, "b": 3.88, "c": 6.81, "beta": 100.16}, "sites": [["Gd", "4i", 0.1063, 0, 0.3858], ["Gd", "4i", 0.3776, 0, 0.1473], ["N", "4i", 0.0663, 0, 0.6972], ["F", "4i", 0.2006, 0, 0.0962], ["F", "4i", 0.3135, 0, 0.4708], ["F", "4i", 0.4315, 0, 0.831]]}}, "notes_on_the_results": {"notes": ["Through its 2 N and 6 F, each Gd shares edges with 12 Gd.", "The relaxed crystal is itself among the listed phases, one built by analogy with a form of La₂NF₃.", "The magnetic order is undecided, since the lowest states are too close to rank with confidence.", "The gap depends on the order: in r²SCAN and on the same k-points, another state, with a net moment of 7.0 μB per formula unit, has a gap that is 0.09 eV narrower."]}, "run_times": {"relaxation_and_ground_state": ["The learned potential PET-OMat, first guess at the structure, which DFT may not use (12 atoms): 12 s on 4 vCPUs (Intel Xeon).", "r²SCAN single point, 13 runs (spin-polarised): from 19 s (12 atoms, 60 k-points, light settings) to 60 s (24 atoms, 30 k-points, light settings) on 4 vCPUs (Intel Xeon), summing to 7.5 min.", "r²SCAN single point, 21 runs (spin-polarised): from 6 s (24 atoms, 36 k-points, light settings) to 38 s (12 atoms, 240 k-points) on 16 vCPUs, summing to 5.5 min.", "r²SCAN relaxation (12 atoms, 60 k-points, spin-polarised, 6 steps): 22 s on 16 vCPUs (Intel Xeon).", "r²SCAN single point with band energies, 2 runs (24 atoms, 120 k-points, spin-polarised): 45 s (bands at 61 k-points) and 81 s (bands at 22 k-points) on 16 vCPUs (Intel Xeon).", "Together these used 2.6 vCPU-hours."]}}